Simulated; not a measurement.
{"formula": "C14H10N6O4Zn", "space_group": "Cc", "property": "band gap", "method": {"name": "HSE06, without phonons or spin–orbit coupling, but for the values that name the coupling", "program": "dft", "known_error": "In our tests on crystals other than halides to which it gave 4 to 6 eV, HSE06 missed 14 measured band gaps by 0.4 eV on average, nearly always too narrow, and 28 edges of absorption by as much, either way."}, "notes": ["Coordinates of k are in the reciprocal axes of the conventional cell."], "structure": {"cell": {"a": 14.272, "b": 12.261, "c": 9.105, "beta": 108.39}, "sites": [["Zn", "4a", 0.0001, 0.1264, 0.0019], ["C", "4a", 0.0033, 0.3973, 0.1911], ["C", "4a", 0.0413, 0.0408, 0.3085], ["C", "4a", 0.0851, 0.2485, 0.6831], ["C", "4a", 0.1258, 0.3015, 0.5843], ["C", "4a", 0.1334, 0.2615, 0.8417], ["C", "4a", 0.2112, 0.3667, 0.6391], ["C", "4a", 0.2196, 0.3249, 0.8956], ["C", "4a", 0.26, 0.3797, 0.7952], ["C", "4a", 0.3184, 0.0126, 0.0885], ["C", "4a", 0.3298, 0.0911, 0.5327], ["C", "4a", 0.4012, 0.056, 0.1959], ["C", "4a", 0.4199, 0.1479, 0.5828], ["C", "4a", 0.4483, 0.4806, 0.2059], ["C", "4a", 0.4919, 0.0007, 0.7468], ["O", "4a", 0.0756, 0.0128, 0.4466], ["O", "4a", 0.0754, 0.1144, 0.2424], ["O", "4a", 0.4111, 0.4883, 0.5696], ["O", "4a", 0.4166, 0.403, 0.2681], ["N", "4a", 0.1126, 0.2233, 0.9697], ["N", "4a", 0.1799, 0.2578, 0.0943], ["N", "4a", 0.2443, 0.3185, 0.0527], ["N", "4a", 0.2689, 0.1593, 0.4273], ["N", "4a", 0.3151, 0.2504, 0.4124], ["N", "4a", 0.4058, 0.2452, 0.5052], ["H", "4a", 0.0186, 0.2006, 0.6398], ["H", "4a", 0.0542, 0.4624, 0.8315], ["H", "4a", 0.0731, 0.3543, 0.2269], ["H", "4a", 0.0906, 0.2931, 0.4608], ["H", "4a", 0.1964, 0.1481, 0.3586], ["H", "4a", 0.2401, 0.4069, 0.5563], ["H", "4a", 0.2483, 0.0549, 0.0505], ["H", "4a", 0.3046, 0.3505, 0.1377], ["H", "4a", 0.3245, 0.4308, 0.8394], ["H", "4a", 0.3969, 0.1367, 0.2421]], "relaxed_in": "r²SCAN+rVV10", "starting_structure": "a measured one from the Crystallography Open Database"}, "values": {"band_gap_eV": 4.43, "gap_type": "indirect, but nearly direct", "valence_top_at": "zone-boundary point k = (0.5, 0.5, −0.5)", "conduction_bottom_at": "zone-boundary point k = (0.5, 0.5, 0)", "least_direct_gap_eV": 4.45, "least_direct_gap_at": "zone-boundary point k = (0.5, 0.5, −0.5)", "band_gap_with_spin_orbit_eV": 4.43}, "ground_state": {"method": "r²SCAN+rVV10", "program": "dft", "energy_above_hull_meV_per_atom": 236, "band_gap_eV": 3.61, "magnetic_order": "none"}, "notes_on_the_results": {"notes": ["Spin–orbit coupling doesn't change the gap in r²SCAN on this structure, and so is taken not to change HSE06's."]}, "run_times": {"this_property": ["HSE06 single point with band energies (70 atoms, 9 k-points, bands at 7 k-points): 85 s on 16 vCPUs (AMD EPYC).", "r²SCAN single point, 2 runs (70 atoms): 11 s (12 k-points) and 31 s (48 k-points) on 16 vCPUs (AMD EPYC).", "r²SCAN single point with band energies, 2 runs (70 atoms, 12 k-points): 67 s (bands at 58 k-points) and 67 s (bands at 60 k-points) on 16 vCPUs (AMD EPYC).", "r²SCAN+SOC single point with band energies (70 atoms, 12 k-points, with a search for the band edges over many further k-points): 2.8 min on 16 vCPUs (AMD EPYC).", "Together these used 1.9 vCPU-hours.", "Of these, the runs added for a study of the band edges with spin–orbit coupling (methods run: r²SCAN, r²SCAN+SOC) used 91 vCPU-minutes.", "A calculation may also rest on runs that weren't added for it."]}}